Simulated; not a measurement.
{"material": "amorphous Al₇₁Si₂₉ oxynitride with 17% N", "family": "silicate glasses and oxynitrides", "design": {"base": "Al", "second": "Si", "second_percent": 29, "third": null, "third_percent": 0, "fourth": null, "fourth_percent": 0, "nitrogen": 17}, "nominal_atomic_percent": {"Al": 28.22, "N": 10.24, "O": 50.01, "Si": 11.53}, "method": "One cell of this glass, which learned potentials quenched from the melt and DFT then relaxed. One cell's values scatter about the glass's. Springs kept the hot anions from pairing. So fast a quench leaves more disorder than a real glass has, and the composition may really crystallise or unmix. VASP then calculated the cells in r²SCAN+rVV10 at one k-point, without spin. A cell counts as relaxed if no force is over 0.15 eV/Å. A learned potential proposes how the ions follow a strain or a field, and directions in which it slides are pinned. That can leave one cell's modulus a fifth too high. The moduli are Voigt's averages, an upper bound. Neighbours are counted within 1.32 times the cation's usual distance to its three nearest anions, and their means are over the cations. The mean bond length averages each kind of bond's median. The formation energy is from the elements' crystals and molecules, whose runs had their own cutoff and k-meshes, with no correction. The electrons' responses are plain r²SCAN's. The spectrum is of independent electrons on a finer mesh, with the empty bands raised by HSE06's shift. Tauc's line is fitted where α is 30,000 to 200,000 per cm, and no gap is given where it ends well below the cells' lowest transitions. The index is at 633 nm, from ε∞ in a finite field, with that spectrum's dispersion.", "check_against_measurements": {"summary": "Against measurements on dense films and bulk glasses of oxides and oxynitrides, this method's mean error, and its root-mean-square error in a change, were: density 1% low and 5% (45 cases); Young's modulus 18% low and 21% (29 cases); index 1% high and 3% (34 cases); dielectric constant κ 3% low and 37% (76 cases); Tauc gap 13% low and 23% (31 cases, and 1 with no value). Over amorphous materials of all sorts, they were 1% high and 2% for 50 bond lengths, and 1% high and 13% for 53 coordination numbers. No formation energy or thermal conductivity was compared.", "properties": {"density": {"bar": "met", "least_change_taken_as_resolved": "12%"}, "Young's modulus": {"bar": "missed, with an error in a change of 21% (23% among films), against a bar of 11% and 64% for predicting no change", "least_change_taken_as_resolved": "26%"}, "refractive index": {"bar": "missed, with an error in a change of 4.1% among films, against a bar of 3.5% and 19% for predicting no change", "least_change_taken_as_resolved": "7%"}, "dielectric constant κ": {"bar": "missed, with an error in a change of 37% (45% among films), against a bar of 15% and 90% for predicting no change", "least_change_taken_as_resolved": "57%"}, "Tauc gap": {"bar": "missed, with an error in a change of 23%, against a bar of 9% and 39% for predicting no change", "least_change_taken_as_resolved": "26%"}, "mean bond length": {"bar": "missed, with an error in a change of 2.7% among films, against a bar of 2% and 22% for predicting no change", "least_change_taken_as_resolved": "4%"}, "mean coordination number": {"bar": "missed, with an error in a change of 13% (15% among films), against a bar of 10% and 69% for predicting no change", "least_change_taken_as_resolved": "17%"}}}, "atoms_in_the_cell": {"Al": 29, "N": 11, "O": 51, "Si": 12}, "density_g_per_cm3": 3.088, "youngs_modulus_gpa": 143.305, "mean_coordination": 4.341, "mean_bond_length_angstrom": 1.782, "formation_energy_ev_per_atom": -2.766, "static_dielectric_constant": 7.823, "refractive_index": 1.73, "tauc_gap_ev": 5.541, "bulk_modulus_gpa": 89.434, "shear_modulus_gpa": 58.115, "electronic_dielectric_constant": 2.94, "hse06_gap_between_levels_at_gamma_ev": 4.781, "failures": [], "structure_from_the_learned_potential": {"cubic_cell_side_angstrom": 10.423, "positions_angstrom": {"Al": [[0.87, 6.25, 8.904], [1.046, 2.086, 4.924], [0.032, 10.112, 2.694], [4.077, 2.782, 1.446], [9.511, 5.309, 4.44], [1.086, 7.933, 4.229], [8.246, 8.507, 3.546], [1.109, 1.802, 0.51], [7.331, 6.28, 5.828], [8.833, 7.379, 8.845], [3.847, 5.508, 1.774], [7.826, 10.173, 9.076], [3.789, 1.441, 6.4], [0.557, 8.775, 6.985], [3.197, 7.156, 6.657], [6.687, 1.173, 1.741], [8.921, 2.51, 9.564], [3.278, 5.344, 9.497], [3.574, 2.523, 9.06], [9.261, 6.988, 1.551], [3.034, 0.064, 3.793], [0.946, 4.849, 1.309], [8.686, 1.497, 3.76], [0.335, 9.464, 9.876], [8.621, 1.742, 6.704], [4.963, 4.722, 5.67], [6.64, 6.266, 3.01], [9.192, 3.592, 2.1], [2.155, 5.395, 4.276]], "N": [[8.502, 3.045, 7.914], [4.35, 9.22, 4.062], [5.253, 0.44, 5.986], [7.689, 1.81, 5.222], [6.209, 9.42, 8.909], [0.8, 10.109, 8.203], [4.843, 8.104, 6.658], [2.036, 3.547, 4.528], [4.711, 2.852, 5.303], [7.048, 8.963, 4.981], [7.614, 7.766, 7.286]], "O": [[3.983, 4.327, 0.505], [9.022, 9.027, 9.651], [3.699, 9.361, 9.735], [1.509, 9.592, 3.558], [0.051, 1.271, 3.725], [0.161, 4.859, 8.041], [0.502, 0.173, 0.947], [0.121, 1.786, 6.518], [8.754, 5.154, 6.111], [6.2, 4.263, 9.612], [8.038, 1.127, 10.067], [2.585, 6.552, 8.23], [1.567, 5.2, 10.163], [0.588, 6.184, 4.628], [0.397, 3.137, 1.378], [1.438, 8.156, 10.313], [8.179, 2.11, 2.204], [5.978, 1.188, 3.364], [7.619, 7.552, 2.107], [6.814, 4.986, 1.837], [3.296, 8.767, 1.759], [2.64, 7.186, 3.728], [5.857, 2.642, 1.072], [2.827, 2.086, 0.249], [9.682, 8.929, 5.712], [9.61, 6.686, 10.299], [4.263, 3.968, 2.903], [8.66, 10.178, 3.04], [4.771, 1.279, 8.985], [10.08, 8.143, 2.792], [3.457, 5.668, 5.624], [5.629, 0.087, 0.85], [2.527, 1.814, 7.716], [3.636, 6.724, 0.294], [3.777, 4.084, 8.379], [2.493, 0.976, 5.246], [6.109, 5.64, 4.625], [10.374, 7.465, 7.971], [2.194, 5.291, 2.399], [4.894, 6.774, 2.608], [5.727, 6.739, 8.897], [3.379, 1.671, 2.897], [0.334, 2.052, 9.297], [9.365, 3.671, 3.868], [6.168, 5.102, 6.952], [1.84, 8.158, 5.973], [8.273, 6.651, 4.248], [8.111, 5.614, 8.539], [8.401, 3.708, 0.371], [8.285, 0.033, 7.303], [9.826, 5.388, 2.099]], "Si": [[6.776, 3.93, 0.649], [5.057, 10.298, 9.774], [8.14, 9.099, 6.279], [5.966, 8.087, 7.94], [5.366, 9.252, 5.42], [3.52, 2.976, 3.998], [9.104, 4.564, 7.605], [3.878, 7.998, 3.067], [6.051, 1.562, 4.936], [3.016, 8.238, 0.249], [6.468, 5.36, 8.512], [0.951, 1.298, 7.899]]}}, "structure_relaxed_by_dft": {"cubic_cell_side_angstrom": 10.396, "positions_angstrom": {"Al": [[1.153, 5.878, 8.305], [1.017, 2.095, 4.938], [10.36, 10.156, 2.714], [4.022, 2.827, 1.452], [9.436, 5.312, 4.288], [1.011, 7.962, 4.273], [8.103, 8.613, 3.506], [1.073, 1.939, 0.526], [7.292, 6.246, 5.796], [9.014, 7.168, 8.956], [3.694, 5.548, 1.74], [7.901, 10.024, 9.116], [3.756, 1.465, 6.367], [0.624, 8.686, 7.057], [3.314, 7.169, 6.5], [6.662, 1.14, 1.853], [8.897, 2.494, 9.547], [3.387, 5.355, 9.449], [3.603, 2.494, 9.054], [9.119, 7.028, 1.685], [3.012, 0.067, 3.753], [0.677, 5.176, 0.988], [8.674, 1.729, 3.793], [0.352, 9.501, 9.972], [8.594, 1.634, 6.726], [4.925, 4.707, 5.676], [6.551, 6.256, 3.012], [9.127, 3.644, 2.065], [2.058, 5.404, 4.137]], "N": [[8.444, 2.981, 7.887], [4.314, 9.176, 4.151], [5.228, 0.464, 6.048], [7.645, 1.823, 5.263], [6.255, 9.355, 8.916], [0.787, 10.047, 8.259], [4.945, 8.045, 6.658], [1.954, 3.572, 4.501], [4.654, 2.863, 5.285], [7.067, 8.994, 5.026], [7.685, 7.666, 7.293]], "O": [[4.016, 4.376, 0.489], [9.072, 8.829, 9.716], [3.735, 9.364, 9.723], [1.463, 9.592, 3.549], [0.02, 1.284, 3.747], [0.268, 4.6, 7.568], [0.458, 0.31, 0.994], [0.126, 1.709, 6.52], [8.67, 5.083, 5.989], [6.201, 4.191, 9.574], [8.178, 1.029, 10.04], [2.79, 6.487, 8.05], [1.582, 5.18, 9.862], [0.527, 6.202, 4.621], [0.306, 3.345, 1.223], [1.438, 8.268, 0.1], [8.081, 2.195, 2.213], [5.891, 1.177, 3.423], [7.47, 7.607, 2.111], [6.772, 4.969, 1.85], [3.388, 8.845, 1.803], [2.544, 7.194, 3.657], [5.792, 2.602, 1.125], [2.798, 2.145, 0.258], [9.749, 8.83, 5.756], [9.676, 6.456, 0.122], [4.09, 4.035, 2.889], [8.535, 10.271, 2.983], [4.84, 1.295, 9.077], [9.941, 8.213, 2.834], [3.443, 5.677, 5.489], [5.735, 0.016, 0.893], [2.551, 1.748, 7.727], [3.594, 6.763, 0.275], [3.794, 4.043, 8.328], [2.484, 1.008, 5.205], [6.055, 5.609, 4.621], [0.102, 7.263, 7.996], [1.975, 5.376, 2.198], [4.809, 6.736, 2.62], [5.832, 6.664, 8.93], [3.342, 1.689, 2.877], [0.351, 2.081, 9.254], [9.305, 3.588, 3.864], [6.17, 5.075, 6.945], [1.889, 8.148, 5.978], [8.174, 6.67, 4.217], [8.234, 5.502, 8.507], [8.334, 3.702, 0.351], [8.327, 10.338, 7.334], [9.631, 5.431, 2.31]], "Si": [[6.71, 3.888, 0.679], [5.128, 10.255, 9.795], [8.191, 8.999, 6.298], [6.051, 8.011, 7.961], [5.384, 9.261, 5.47], [3.437, 2.989, 3.996], [9.089, 4.431, 7.424], [3.85, 7.989, 3.104], [6.015, 1.576, 4.98], [3.022, 8.3, 0.31], [6.554, 5.281, 8.497], [0.963, 1.258, 7.91]]}}, "run_times": ["melt and quench on the learned potential PET-MAD-S 1.6 (with VASP's single points, to correct its pressure), 6 runs (98 to 103 atoms): 6,072 to 8,156 s each on 4 vCPUs (AMD EPYC).", "r²SCAN+rVV10 relaxation in VASP, 6 runs (98 to 103 atoms): 197 to 497 s each on 16 vCPUs (AMD EPYC, Intel Xeon).", "r²SCAN response to a field in VASP, 4 runs (98 to 103 atoms): 327 to 1,293 s each on 16 vCPUs (AMD EPYC, Intel Xeon).", "r²SCAN+rVV10 force constants in VASP, 4 runs (98 to 103 atoms): 349 to 757 s each on 16 vCPUs (AMD EPYC).", "r²SCAN+rVV10 elastic constants in VASP, 6 runs (98 to 103 atoms): 580 to 853 s each on 16 vCPUs (AMD EPYC, Intel Xeon).", "HSE06 levels in VASP, 4 runs (98 to 103 atoms): 124 to 142 s each on 16 vCPUs (AMD EPYC).", "r²SCAN optical spectrum in VASP, 4 runs (98 to 103 atoms): 367 to 632 s each on 16 vCPUs (AMD EPYC, Intel Xeon)."]}